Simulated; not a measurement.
{"formula": "Zr5Mn4Fe", "space_group": "P4/mmm", "property": "plasma frequency and Fermi velocity", "method": {"name": "r²SCAN", "program": "The DFT code and BoltzTraP2 26.3.1", "known_error": "In our tests on 28 metals, its plasma frequencies missed the measured ones by 13% in the median and were mostly too high, most of all in the magnets Fe and FeSn, at 1.7 and 2.6 times the measured."}, "notes": ["BoltzTraP2 interpolated the bands from 1848 irreducible k-points. The sums over the Fermi surface are at 300 K, without spin–orbit coupling. The plasma frequency is Drude's, unscreened. All electrons are taken to have one mean free path λ, which isn't calculated. Correlations that make electrons heavier are left out.", "These are the figures of the magnetic order that is given, and can change much with that order.", "The remaining notes are on the crystal's structure and ground state.", "r²SCAN puts the magnetic metals Cr, Fe and Co too low in energy beside many of their compounds, so one that has been made can seem unstable, most of all where that element is among its competing phases.", "r²SCAN can give a metal moments that are too large, or that the real one lacks, and can choose the wrong order.", "r²SCAN's large moments on Mn made several metals' volumes over 5% too large in our tests."], "caution": "The crystal's structure or ground state is in some doubt; see the notes after the results.", "values": {"plasma_frequency_eV": 4.73, "rms_fermi_velocity_1e5_m_per_s": 4.11, "resistivity_times_mean_free_path_1e-16_ohm_m2": 9.69, "lowest_plasma_frequency_eV": 3.63, "highest_plasma_frequency_eV": 5.2, "resistivity_times_mean_free_path_along_best_axis_1e-16_ohm_m2": 7.93, "resistivity_times_mean_free_path_along_worst_axis_1e-16_ohm_m2": 17.4, "spin_polarisation_of_current_percent": 12}, "structure": {"cell": {"a": 3.216, "c": 17.958}, "sites": [["Zr", "1a", 0, 0, 0], ["Zr", "2g", 0, 0, 0.2067], ["Zr", "2g", 0, 0, 0.4122], ["Mn", "2h", 0.5, 0.5, 0.1031], ["Mn", "2h", 0.5, 0.5, 0.3101], ["Fe", "1d", 0.5, 0.5, 0.5]], "relaxed_in": "r²SCAN", "starting_structure": "a guess, made by putting other elements into a known structure and scaling its cell"}, "ground_state": {"method": "r²SCAN", "program": "dft", "energy_above_hull_meV_per_atom": 124, "magnetic_order": "ferrimagnetic", "kind_of_order_is_decided_in_this_method": false}, "notes_on_the_results": {"notes": ["The plasma frequency is 5.20 eV in the ab plane and 3.63 along c, with a root mean square of 4.73.", "The resistivity times λ is 7.93 × 10⁻¹⁶ Ω m² in the ab plane and 17.4 along c, with a harmonic mean of 9.69.", "The mean plasma frequency is 3.54 eV for the majority spin and 3.15 eV for the minority spin, which add in squares. In these sums the two spins have 0.33 and 0.62 states per eV and atom, with root-mean-square velocities of 5.22 and 3.37 × 10⁵ m/s. With one relaxation time, the current's spin polarisation is 12%, in favour of the majority spin.", "The remaining notes are on the crystal's structure and ground state.", "The magnetic order is undecided, since the lowest states are too close to rank with confidence."]}, "run_times": {"this_property": ["r²SCAN single point with band energies, 13 runs (10 atoms, 484 k-points, spin-polarised): from 20 s (bands at 56 k-points) to 42 s (bands at 320 k-points) on 16 vCPUs (AMD EPYC), summing to 7.0 min.", "BoltzTraP2, band interpolation and Boltzmann transport, 5 runs (10 atoms, 24 bands): from 8 s (56 irreducible k-points) to 36 s (1,848 irreducible k-points) on 4 vCPUs (AMD EPYC), summing to 76 s.", "Together these used 2.0 vCPU-hours."]}}